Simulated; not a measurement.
{"title": "the first reaction of H₂O₂ near the Si–Ge back bond of (*Ge)₂(*GeH)SiH, on Si(100)-(2×1), with one H on each dimer atom", "sort": "an etchant's first reaction at a bond", "process": "chemical etching, by neutral molecules or atoms in a vacuum, with no ions, light or solvent", "equation": "the surface + H₂O₂(g) → H₂O (near the surface, with no covalent bond to it) + O (on a further Si45 and a further Si53), with the surface's Si45–Si53 parted", "notation": "A star marks an atom that is bound to the rest of the solid, a dot a dangling bond, and (g) one molecule or atom in the gas.", "surface": "Si(100)-(2×1), with one H on each dimer atom. Ge took the place of three of the Si atoms that bind the reacting atom to the solid.", "molecules": ["H₂O₂, hydrogen peroxide"], "method": {"slab": "The slab was cut from the bulk crystal, with 7 atomic layers and an H-capped back. The lowest 2 layers and their H are held. For this record DFT relaxed all but the 32 held atoms of the slab's 80 (Ge₃Si₅₃H₂₄), in a periodic cell of 10.87 by 10.87 Å at 90° (1.18 nm²) that is 25 Å high.", "dft": "Plane-wave PAW DFT, with a cutoff of 540 eV (around which the plane waves fade out), a 2×2 mesh of k-points shifted from Γ by 0.5 and 0.5 of a step, Gaussian smearing of 0.01 eV and a dipole correction. Each gas is one molecule in a box, at the same cutoff. Structures were converged on r²SCAN+rVV10's own forces, to 0.03 eV/Å unless a doubt says otherwise, by our optimiser, in which a learned potential only chooses the next point. Each energy is then a single point with a search for lower electronic states, magnetic ones included. The values in HSE06-D3(BJ), rev-vdW-DF2 and RPBE are such single points on r²SCAN+rVV10's structures, and not those methods' own minima or saddles. RPBE has no dispersion term, so can put a state that dispersion binds, as it does a large adsorbed molecule, far too high.", "search": "Paths were searched with the potential PET-MAD (PET-MAD-S 1.6, learned from r²SCAN without spin), with D3(BJ) added. From 5 choices of reacting atoms it relaxed 152 poses with the bonds half made, tried to climb from 23 of them to saddles, and drove the bonds from 10 other starts, and found 21 paths, repeats included. The choices were of these sorts: end on; side on. 6 of the lowest paths were then tried in DFT. The record gives one that runs downhill from the gas if there is one, and otherwise the lowest, preferring those without side reactions. Each saddle has a negative curvature in DFT, and was followed down on both sides. A lower path, or another reaction altogether, may exist. Any barrier between the gas and the path's start wasn't searched for in DFT. Beside those counts, a second search from 40 new starts, with another learned potential, offered DFT no further path. Paths that begin after some other reaction were refused.", "zero_point_terms": "They are harmonic, from the vibrations of 16 atoms at and around the reacting bonds, with all the others held.", "warnings": "The optimiser's points go through the program's interface for dynamics, which can warn of a trajectory's energy whenever the search jumps to an unrelated structure. A real change of electronic state at a given structure shows against its single point, and is then listed as a doubt."}, "known_errors": ["Where 17 saddles from the same search were set against experiments, mostly for small molecules on silicon and metals, r²SCAN+rVV10's energy from the gas was off by 0.38 eV on average (70% of their mean size), and too low in 16. Against seven measured activation energies of eliminations from silanes, halodisilanes and germanes in the gas, r²SCAN+rVV10 with zero-point terms was off by 0.18 eV on average (8%), and missed our mark on the changes between like reactions (0.28 eV off, or about 100% of their mean size). On those molecules ωB97M-V (7%) and CCSD(T) (5%) met our marks. The highest step of one atom's removal didn't predict the measured activation energies of eight whole etches of Si and SiO₂, and missed our mark. Three of those, all by halogens or their atoms, had a stage for which no path to a stable product was found, and the other five were off by 0.8 eV on average (about 80%).", "In a random 44 steps with a whole barrier, a harder search from another seed moved that by a mean 0.04 eV (3%), and lowered no highest saddle by over 0.05 eV, but in two it found only a barrier 0.3 or 0.5 eV (5 or 48%) higher. Of eight with a partial or stray path, it lowered one by 1.05 eV (75% of those barriers' mean). Of 11 with no barrier, it gave a saddle in one. ", "Energies are electronic ones, extrapolated to no smearing, with no zero-point, thermal or entropy terms and no spin–orbit coupling. They hold for this slab and coverage, and the slab's size wasn't varied for this case.", "Only this bond was searched, so the etchant may react more easily at another. "], "doubts": ["This is the flat monohydride, whereas a wafer that was last cleaned in HF is rougher and richer in H.", "Some of these results are doubtful; see the notes after them."], "reacting_bonds": {"mechanism_searched": "A search for the cleavage of just this bond found no path from the whole etchant and surface. So this one asked only for one O–O bond's parting beside it, and the equation tells what followed.", "how_the_search_began": "side on", "bonds_to_break": ["O81–O82"], "pairs_that_the_search_drew_together": ["Si49–O81", "Ge48–O82"], "bonds_free_to_break_or_stay": ["Si49–Ge48"]}, "outcome": "One saddle was found on the path.", "values": [{"quantity": "barrier", "definition": "The energy of the saddle less that of the path's start.", "eV": {"r²SCAN+rVV10": 0.73, "HSE06-D3(BJ)": 1.15, "rev-vdW-DF2": 0.57, "RPBE": 0.82}, "agreement": "The slab's 3 methods with dispersion span 0.58 eV, or 79% of r²SCAN+rVV10's value.", "zero_point_term_to_add_eV": {"r²SCAN+rVV10": -0.07}}, {"quantity": "saddle's energy from the gas", "definition": "The energy of the saddle less that of the reactants apart. It's negative where the saddle lies below the gas's level.", "eV": {"r²SCAN+rVV10": 0.43, "HSE06-D3(BJ)": 0.89, "rev-vdW-DF2": 0.3, "RPBE": 0.97}, "agreement": "The slab's 3 methods with dispersion agree on the sign, and span 0.59 eV, or 137% of r²SCAN+rVV10's value. RPBE, without dispersion, has the same sign as r²SCAN+rVV10.", "zero_point_term_to_add_eV": {"r²SCAN+rVV10": -0.04}}, {"quantity": "reverse barrier", "definition": "The energy of the saddle less that of the path's end.", "eV": {"r²SCAN+rVV10": 5.35, "HSE06-D3(BJ)": 5.65, "rev-vdW-DF2": 4.93, "RPBE": 4.92}, "agreement": "The slab's 3 methods with dispersion span 0.72 eV, or 13% of r²SCAN+rVV10's value.", "zero_point_term_to_add_eV": {"r²SCAN+rVV10": -0.08}}, {"quantity": "largest rise", "definition": "Each method's own largest rise from one state to a later one, between the reactants and the products, among the states that it calculated. In r²SCAN+rVV10 it's from the path's start to the saddle.", "eV": {"r²SCAN+rVV10": 0.73, "HSE06-D3(BJ)": 1.15, "rev-vdW-DF2": 0.57, "RPBE": 0.97}, "agreement": "The slab's 3 methods with dispersion span 0.58 eV, or 79% of r²SCAN+rVV10's value.", "zero_point_term_to_add_eV": {"r²SCAN+rVV10": -0.07}}, {"quantity": "adsorption energy", "definition": "The energy of the path's start less that of the reactants apart. It's negative where the gas binds, before it reacts. Only places near the reacting sites were searched.", "eV": {"r²SCAN+rVV10": -0.3, "HSE06-D3(BJ)": -0.26, "rev-vdW-DF2": -0.26, "RPBE": 0.15}, "agreement": "The slab's 3 methods with dispersion agree on the sign, and span 0.04 eV, or 13% of r²SCAN+rVV10's value. RPBE, without dispersion, has the opposite sign to r²SCAN+rVV10.", "zero_point_term_to_add_eV": {"r²SCAN+rVV10": 0.03}}, {"quantity": "reaction energy", "definition": "The energy of the path's end less that of the reactants apart. It's negative where the step releases energy. The product is the minimum in which this path ends, and may not be the lowest.", "eV": {"r²SCAN+rVV10": -4.93, "HSE06-D3(BJ)": -4.77, "rev-vdW-DF2": -4.63, "RPBE": -3.95}, "agreement": "The slab's 3 methods with dispersion agree on the sign, and span 0.30 eV, or 6% of r²SCAN+rVV10's value. RPBE, without dispersion, has the same sign as r²SCAN+rVV10.", "zero_point_term_to_add_eV": {"r²SCAN+rVV10": 0.04}}], "rate_constants": {"about": "log₁₀ of rates in s⁻¹ over one saddle at one site, by harmonic transition-state theory. Each takes its method's energies, and r²SCAN+rVV10's quantum vibrations of the atoms that the zero-point terms cover, with those under 50 cm⁻¹ raised to that. The spread is that of the methods with dispersion. It isn't the whole error, since tunnelling, other paths, anharmonic motion and the other atoms' entropy are left out. None is given where a barrier is too low for the theory, or from a molecule that the method binds by under 3kT. They haven't been checked against measurements, and aren't rates of growth or etching.", "tables": [{"of": "From the gas over the saddle. It's for a free site and an ideal gas at 1 Torr, and holds while adsorbed molecules mostly desorb again. None is given where they would mostly fill the site.", "rates": [{"celsius": 25, "log10_per_second": {"r²SCAN+rVV10": -4.8, "HSE06-D3(BJ)": -12.6, "rev-vdW-DF2": -2.8, "RPBE": -14.0}, "spread_in_decades": 9.8}, {"celsius": 250, "log10_per_second": {"r²SCAN+rVV10": -1.7, "HSE06-D3(BJ)": -6.1, "rev-vdW-DF2": -0.5, "RPBE": -6.9}, "spread_in_decades": 5.6}, {"celsius": 600, "log10_per_second": {"r²SCAN+rVV10": 0.2, "HSE06-D3(BJ)": -2.5, "rev-vdW-DF2": 0.9, "RPBE": -3.0}, "spread_in_decades": 3.4}]}, {"of": "From the path's start over the saddle. The molecule can desorb instead, so this doesn't rank gases by how readily they react.", "rates": [{"celsius": 25, "log10_per_second": {"r²SCAN+rVV10": 0.8, "HSE06-D3(BJ)": -6.2, "rev-vdW-DF2": 3.6, "RPBE": null}, "spread_in_decades": 9.8}, {"celsius": 250, "log10_per_second": {"r²SCAN+rVV10": 5.7, "HSE06-D3(BJ)": 1.7, "rev-vdW-DF2": 7.3, "RPBE": null}, "spread_in_decades": 5.6}, {"celsius": 600, "log10_per_second": {"r²SCAN+rVV10": 8.4, "HSE06-D3(BJ)": 6.0, "rev-vdW-DF2": 9.3, "RPBE": null}, "spread_in_decades": 3.3}]}, {"of": "Backwards from the path's end over the saddle.", "rates": [{"celsius": 25, "log10_per_second": {"r²SCAN+rVV10": -76.8, "HSE06-D3(BJ)": -81.8, "rev-vdW-DF2": -69.7, "RPBE": -69.5}, "spread_in_decades": 12.1}, {"celsius": 250, "log10_per_second": {"r²SCAN+rVV10": -38.3, "HSE06-D3(BJ)": -41.2, "rev-vdW-DF2": -34.3, "RPBE": -34.1}, "spread_in_decades": 6.9}, {"celsius": 600, "log10_per_second": {"r²SCAN+rVV10": -17.8, "HSE06-D3(BJ)": -19.5, "rev-vdW-DF2": -15.4, "RPBE": -15.3}, "spread_in_decades": 4.1}]}]}, "states": {"about": "All of these are r²SCAN+rVV10's, unless a key names another method. An atom's number is its place in the cell, and a bonded neighbour is any atom within about 1.3 times the sum of the covalent radii, which at a saddle can be a mere contact. Energies count from the surface before the step, with any arriving gas far away. An imaginary wavenumber is from DFT's curvature along a direction that the optimiser's model gave, so its size is a lower limit. Stiff vibrations are the harmonic ones above 1300 cm⁻¹, of the atoms around the reacting bonds alone. Bader's charges are left out where their basins were doubtful, and on a slab with covalent bonds between like atoms, where their signs can mislead. Löwdin's are on another scale, and are too positive by the electrons that their orbitals miss, as their mean shows. A slab's gap and edges are those of the whole thin slab at its k-points, surface states and underside included, so they aren't the material's own. Those points omit Γ, so they can overstate even the slab's gap, and serve only to compare states. Where a molecule has no bound empty level, its LUMO is a state of its box. The dipole is the whole cell's, and is positive where its positive end is on top.", "in_order": [{"state": "the surface before the step", "is": "a minimum", "lengths_Å": {"Si49–Ge48": 2.38}, "stiff_vibrations_per_cm": [2065, 2159, 2164], "bonded_neighbours_Å": {"Ge48": "Si49 2.38, Si56 2.39, Si36 2.39, Si33 2.41", "Si49": "H73 1.49, Ge48 2.38, Ge41 2.38, Ge52 2.44"}, "loewdin_charges_e": {"Ge48": -0.1, "Si49": 0.23, "mean of all atoms": 0.04}, "gap_eV": {"r²SCAN+rVV10": 1.69, "HSE06-D3(BJ)": 2.12}, "band_edges_from_the_vacuum_eV": {"r²SCAN+rVV10": {"highest_filled": -5.19, "lowest_empty": -3.5}, "HSE06-D3(BJ)": {"highest_filled": -5.43, "lowest_empty": -3.31}}, "dipole_e_Å": 0.04}, {"state": "the arriving gas", "is": "a molecule of H₂O₂", "lengths_Å": {"O81–O82": 1.45}, "stiff_vibrations_per_cm": [1335, 1441, 3755, 3759], "bonded_neighbours_Å": {"O81": "H83 0.97, O82 1.45", "O82": "H84 0.97, O81 1.45"}, "loewdin_charges_e": {"O81": -0.36, "O82": -0.36, "mean of all atoms": 0.04}, "homo_lumo_gap_eV": {"r²SCAN+rVV10": 5.96, "HSE06-D3(BJ)": 7.36}}, {"state": "the path's start", "is": "a minimum", "energy_eV": -0.3, "lengths_Å": {"O81–O82": 1.45, "Si49–O81": 4.67, "Ge48–O82": 3.27, "Si49–Ge48": 2.39}, "stiff_vibrations_per_cm": [1355, 1424, 2063, 2104, 2183, 3641, 3662], "bonded_neighbours_Å": {"Ge48": "Si49 2.39, Si56 2.39, Si36 2.39, Si33 2.41", "Si49": "H73 1.49, Ge41 2.38, Ge48 2.39, Ge52 2.44", "O81": "H83 0.97, O82 1.45", "O82": "H84 0.97, O81 1.45"}, "loewdin_charges_e": {"Ge48": -0.1, "Si49": 0.24, "O81": -0.34, "O82": -0.35, "mean of all atoms": 0.04}, "gap_eV": {"r²SCAN+rVV10": 1.69, "HSE06-D3(BJ)": 2.11}, "dipole_e_Å": -0.03}, {"state": "the saddle", "is": "a saddle", "energy_eV": 0.43, "lengths_Å": {"O81–O82": 1.72, "Si49–O81": 2.98, "Ge48–O82": 3.48, "Si49–Ge48": 2.38}, "imaginary_wavenumber_per_cm": 374, "stiff_vibrations_per_cm": [2062, 2147, 2166, 3646, 3743], "bonded_neighbours_Å": {"Ge48": "Si49 2.38, Si36 2.39, Si56 2.39, Si33 2.42", "Si49": "H73 1.49, Ge48 2.38, Ge41 2.39, Ge52 2.43", "O81": "H83 0.97", "O82": "H84 0.97, Si45 2.02"}, "loewdin_charges_e": {"Ge48": -0.09, "Si49": 0.28, "O81": -0.48, "O82": -0.42, "mean of all atoms": 0.04}, "gap_eV": {"r²SCAN+rVV10": 1.09, "HSE06-D3(BJ)": 1.61}, "dipole_e_Å": 0.11, "other_bonds_since_the_reactants": "Si45–O82 formed"}, {"state": "the path's end", "is": "a minimum", "energy_eV": -4.93, "lengths_Å": {"O81–O82": 2.83, "Si49–O81": 3.46, "Ge48–O82": 4.22, "Si49–Ge48": 2.37}, "stiff_vibrations_per_cm": [1635, 2066, 2191, 2194, 3673, 3869], "bonded_neighbours_Å": {"Ge48": "Si49 2.37, Si56 2.38, Si36 2.40, Si33 2.41", "Si49": "H73 1.49, Ge48 2.37, Ge41 2.39, Ge52 2.43", "O81": "H83 0.96, H84 0.97", "O82": "Si53 1.65, Si45 1.67"}, "loewdin_charges_e": {"Ge48": -0.07, "Si49": 0.26, "O81": -0.73, "O82": -0.78, "mean of all atoms": 0.04}, "gap_eV": {"r²SCAN+rVV10": 1.83, "HSE06-D3(BJ)": 2.27}, "dipole_e_Å": 0.07, "other_bonds_since_the_reactants": "Si45–O82, Si53–O82 and O81–H84 formed, and Si45–Si53 and O82–H84 parted"}]}, "structures": {"about": "Positions in Å of the reacting groups and the atoms that hold them, with the vacuum along +z. The minima and saddles are r²SCAN+rVV10's. The slab is periodic in its plane, so two bonded atoms may be printed a cell apart.", "the path's start": "Si33 -0.02 5.46 12.48; Si36 2.73 2.70 12.24; Ge41 4.14 6.73 13.75; Si45 -1.43 6.88 13.75; Ge48 1.43 4.01 13.76; Si49 3.23 4.93 15.02; Ge52 4.96 3.20 14.99; Si53 -3.22 5.96 14.94; Si56 0.50 2.15 14.95; H73 2.88 5.29 16.42; O81 -0.54 5.87 17.61; O82 -0.03 5.42 16.33; H83 -1.48 5.96 17.40; H84 0.11 4.47 16.51", "the saddle": "Si33 -0.01 5.47 12.50; Si36 2.74 2.69 12.23; Ge41 4.12 6.73 13.75; Si45 -1.36 6.82 13.94; Ge48 1.46 4.01 13.75; Si49 3.26 4.91 15.02; Ge52 4.98 3.19 14.96; Si53 -3.37 5.95 15.01; Si56 0.51 2.18 14.96; H73 3.00 5.25 16.45; O81 0.70 5.68 16.34; O82 -0.86 5.82 15.62; H83 0.57 6.41 16.96; H84 -0.96 4.86 15.54", "the path's end": "Si33 0.03 5.46 12.46; Si36 2.72 2.71 12.24; Ge41 4.10 6.73 13.74; Si45 -1.26 6.96 13.75; Ge48 1.41 4.00 13.78; Si49 3.21 4.93 15.02; Ge52 4.91 3.19 14.97; Si53 -3.58 5.78 15.25; Si56 0.49 2.17 14.99; H73 2.91 5.31 16.43; O81 0.18 5.33 16.64; O82 -1.99 6.16 15.02; H83 0.41 5.99 17.30; H84 -0.65 5.65 16.26"}, "notes_on_the_results": {"doubts": ["By the path's end, Si45–Si53 and O82–H84 parted too. The search didn't ask for that, and the energies include it."]}, "run_times": ["r²SCAN+rVV10 relaxation, with the learned potential PET-MAD choosing the steps, 14 runs (80 to 84 atoms): 37 to 142 s each on 16 vCPUs (AMD EPYC, Intel Xeon).", "r²SCAN+rVV10 single point, with a search for lower electronic states, 17 runs (80 to 84 atoms): 44 to 234 s each on 16 vCPUs (AMD EPYC, Intel Xeon).", "search for the step's paths with the learned potential PET-MAD and D3(BJ), 2 runs (84 atoms): 1,903 to 4,786 s each on 16 vCPUs (AMD EPYC, Intel Xeon).", "starts for a second search with the learned potential PET-MAD and D3(BJ), 2 runs (84 atoms): 228 to 285 s each on 8 vCPUs (AMD EPYC).", "searches for saddles and their ends with a learned potential, and not DFT, 2 runs (84 atoms): 148 to 161 s each on one shared H100.", "r²SCAN+rVV10 relaxation of a molecule in the DFT code, with the learned potential PET-MAD choosing the steps (4 atoms): 34 s on 8 vCPUs (Intel Xeon).", "r²SCAN+rVV10 single point of a molecule in the DFT code, with a search for lower electronic states (4 atoms): 22 s on 8 vCPUs (AMD EPYC).", "r²SCAN+rVV10 search for saddles and their ends in the DFT code, with the learned potential PET-MAD choosing the steps, 2 runs (84 atoms): 2,140 to 3,254 s each on 16 vCPUs (Intel Xeon).", "search for the lowest product with the learned potential PET-MAD and D3(BJ) (84 atoms): 294 s on 16 vCPUs (AMD EPYC).", "rev-vdW-DF2 single point of a molecule in the DFT code, with a search for lower electronic states (4 atoms): 14 s on 8 vCPUs (AMD EPYC).", "RPBE single point of a molecule in the DFT code, with a search for lower electronic states (4 atoms): 11 s on 8 vCPUs (AMD EPYC).", "HSE06-D3(BJ) single point of a molecule in the DFT code, with a search for lower electronic states (4 atoms): 21 s on 8 vCPUs (AMD EPYC).", "ωB97M-V single point of a molecule in the DFT code, with a search for lower electronic states (4 atoms): 61 s on 8 vCPUs (AMD EPYC).", "rev-vdW-DF2 single point, with a search for lower electronic states, 3 runs (80 to 84 atoms): 36 to 84 s each on 16 vCPUs (AMD EPYC, Intel Xeon).", "RPBE single point, with a search for lower electronic states, 3 runs (80 to 84 atoms): 45 to 116 s each on 16 vCPUs (Intel Xeon).", "HSE06-D3(BJ) single point, with a search for lower electronic states (80 atoms): 14 s on one H200.", "ωB97M-V single point, with a search for lower electronic states (80 atoms): 31 s on one H200.", "HSE06-D3(BJ) single point, with a search for lower electronic states, 2 runs (84 atoms): 342 to 447 s each on 16 vCPUs (AMD EPYC).", "ωB97M-V single point, with a search for lower electronic states, 2 runs (84 atoms): 1,053 to 1,464 s each on 16 vCPUs (AMD EPYC).", "r²SCAN+rVV10 force constants by finite differences in the DFT code, 7 runs (80 to 84 atoms): 733 to 1,331 s each on 16 vCPUs (AMD EPYC 9755, Intel Xeon 6975P-C).", "r²SCAN+rVV10 force constants by finite differences in the DFT code (4 atoms): 80 s on 8 vCPUs (AMD EPYC).", "rev-vdW-DF2 single points on 3 structures in the DFT code, with a search for lower electronic states (84 atoms): 129 s on 16 vCPUs (AMD EPYC).", "RPBE single points on 3 structures in the DFT code, with a search for lower electronic states (84 atoms): 88 s on 16 vCPUs (AMD EPYC).", "HSE06-D3(BJ) single points on 3 structures in the DFT code, with a search for lower electronic states (84 atoms): 1,318 s on 16 vCPUs (Intel Xeon).", "search for open lines to the bond with the learned potential PET-MAD and D3(BJ) (84 atoms): 392 s on 16 vCPUs (Intel Xeon).", "r²SCAN+rVV10 search for a direct attack in the DFT code, with the learned potential PET-MAD choosing the steps (84 atoms): 555 s on 16 vCPUs (Intel Xeon).", "search for an intact product with the learned potential PET-MAD and D3(BJ) (84 atoms): 472 s on 16 vCPUs (AMD EPYC)."]}